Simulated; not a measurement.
{"formula": "KEu2Si4O10F", "space_group": "P2_1/c", "property": "effective masses", "method": {"name": "r²SCAN without spin–orbit coupling or phonons, as the bare bands' conductivity masses, averaged over each edge's carriers at 300 K", "program": "The DFT code and BoltzTraP2 26.3.1", "known_error": "We have no test on magnets or on bands as narrow as its holes', whose masses depend strongly on the functional, and whose real carriers often hop as small polarons."}, "notes": ["A carrier's mass is the harmonic mean over directions.", "The distance to the next band is the least at one k-point, among the states within 0.1 eV of the edge.", "A density-of-states mass is that of one band with both spins which would hold as many carriers.", "Spin–orbit coupling on its heavy atoms can change the masses markedly.", "The moments are held in their order, which a real crystal may have lost at 300 K. Another order, even of nearly the same energy, can halve or double a heavy mass.", "Values are capped at 50 mₑ. A heavier mass is only rough, and the interpolation's noise can make it far too light.", "r²SCAN puts europium's filled 4f states too high, so the holes here may be theirs where a real crystal's aren't.", "The remaining notes are on the crystal's structure and ground state.", "r²SCAN can make the volume of a compound of divalent Eu 5% too small.", "r²SCAN puts europium's filled 4f states too high, so the real gap may be much wider than r²SCAN's.", "r²SCAN can choose the wrong magnetic order, or give one to a crystal that really has none."], "caution": "Some of these results are doubtful; see the notes after them.", "values": {"electron_mass_mₑ": 0.73, "electron_masses_by_direction_mₑ": {"at 17° from a": 0.71, "at 17° from the normal to the ab plane": 0.72, "along b": 0.75}, "electron_density_of_states_mass_mₑ": 0.47, "effective_density_of_conduction_states_at_300_K_per_cm3": 8.1e+18, "conduction_bottom_at": "Γ", "distance_to_the_next_conduction_band_of_its_spin_eV": 0.54, "distance_to_the_conduction_bottom_of_the_other_spin_eV": 0.1, "hole_mass_mₑ": "over 50", "hole_masses_by_direction_mₑ": {"along c": "over 50", "along b": "over 50", "normal to the bc plane": "over 50"}, "hole_density_of_states_mass_mₑ": 29, "effective_density_of_valence_states_at_300_K_per_cm3": 3.9e+21, "valence_top_at": "Γ", "distance_to_the_next_valence_band_of_its_spin_eV": 0.0, "distance_to_the_valence_top_of_the_other_spin_eV": "over 3"}, "structure": {"cell": {"a": 11.474, "b": 8.412, "c": 12.881, "beta": 123.36}, "sites": [["K", "4e", 0.1044, 0.2183, 0.073], ["Eu", "4e", 0.4186, 0.221, 0.9601], ["Eu", "4e", 0.4332, 0.0202, 0.7208], ["Si", "4e", 0.1238, 0.5343, 0.2427], ["Si", "4e", 0.1926, 0.5229, 0.9172], ["Si", "4e", 0.2474, 0.6556, 0.7319], ["Si", "4e", 0.2557, 0.6221, 0.5046], ["O", "4e", 0.027, 0.5432, 0.8615], ["O", "4e", 0.1247, 0.5621, 0.3695], ["O", "4e", 0.1258, 0.7098, 0.1888], ["O", "4e", 0.2056, 0.5779, 0.5983], ["O", "4e", 0.2157, 0.5163, 0.8024], ["O", "4e", 0.2474, 0.0744, 0.7643], ["O", "4e", 0.2641, 0.127, 0.5046], ["O", "4e", 0.2679, 0.6835, 1.0012], ["O", "4e", 0.4001, 0.5414, 0.5454], ["O", "4e", 0.403, 0.7198, 0.8102], ["F", "4e", 0.4277, 0.1878, 0.2866]], "relaxed_in": "r²SCAN", "starting_structure": "a measured one from the Crystallography Open Database"}, "ground_state": {"method": "r²SCAN", "program": "dft", "energy_above_hull_meV_per_atom": 0, "magnetic_order": "ferromagnetic", "kind_of_order_is_decided_in_this_method": false}, "notes_on_the_results": {"notes": ["Holes, whose edge lies at Γ: 310 mₑ along c, 500 along b and over 8200 normal to the bc plane, with a harmonic mean of 570. Their density-of-states mass, that of one band with both spins which would hold as many carriers as all their valleys do, is 29.1 mₑ. At the edge's own wavevector, the next band of its spin lies 0.01 eV lower. Among the states within 0.1 eV of the edge, that vertical distance falls to zero. The other spin's edge lies about 5.40 eV lower.", "The gap of these bands, 0.15 eV, is well under HSE06's, 2.05, so their edges may be other states than the real ones, or have other shapes.", "The remaining notes are on the crystal's structure and ground state.", "Going by its formulas, the lowest mixture of competing phases holds more trivalent Eu than the crystal does. r²SCAN binds that ion too weakly, and so puts the crystal too low against that mixture.", "The magnetic order is undecided, since the lowest states are too close to rank with confidence."]}, "run_times": {"this_property": ["r²SCAN single point with band energies, 5 runs (72 atoms, 48 k-points, spin-polarised): from 1.9 min (bands at 22 k-points) to 18 min (bands at 320 k-points) on 16 vCPUs (AMD EPYC), summing to 45 min.", "BoltzTraP2, band interpolation and Boltzmann transport (72 atoms, 59 bands, 272 irreducible k-points): 7 s on 4 vCPUs (Intel Xeon).", "Together these used 12 vCPU-hours."]}}